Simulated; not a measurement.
{"formula": "GaRhSe3", "space_group": "P2_1/m", "property": "refractive index and optical absorption", "method": {"name": "r²SCAN+rVV10 by independent particles, moved to HSE06's gap, without excitons, local fields, phonons or spin–orbit coupling", "program": "dft", "known_error": "In our tests on 54 crystals with direct gaps over 1.2 eV, it missed the refractive index measured below the gap by 3% on average, while Abbe numbers were about a quarter too high, and absorption near the edge was often only half the measured."}, "notes": ["Local fields would lower the index and the absorption most for light polarised perpendicular to its layers. In our tests on four layered semiconductors, that index less the one within the layers was 0.2 to 0.6 too high, so a large birefringence may be half the real one, and a small one many times too small or of the wrong sign.", "The onsets share the error of HSE06's gap. In our tests on 13 compounds of Ru, Rh or Os without moments, to which it gave under 2.3 eV, HSE06's gap was always wider than the measured one, by 0.35 eV on average.", "Coordinates of k are in the reciprocal axes of the conventional cell."], "caution": "The crystal's structure or ground state is in some doubt; see the notes after the results.", "structure": {"cell": {"a": 6.33, "b": 3.747, "c": 9.655, "beta": 97.51}, "sites": [["Ga", "2e", 0.0243, 0.25, 0.2504], ["Rh", "2e", 0.4522, 0.25, 0.8309], ["Se", "2e", 0.1442, 0.25, 0.647], ["Se", "2e", 0.398, 0.25, 0.2977], ["Se", "2e", 0.7198, 0.25, 0.052]], "relaxed_in": "r²SCAN+rVV10", "starting_structure": "a calculated one from the Alexandria database"}, "values": {"refractive_index_at_long_wavelengths": 3.29, "electronic_permittivity": 10.8, "refractive_index_at_589_nm": 4.18, "refractive_index_at_589_nm_by_polarisation": {"at 41° from c": 3.74, "along b": 4.21, "at 49° from a": 4.56}, "birefringence_at_long_wavelengths": 0.361, "birefringence_at_589_nm": 0.81, "abbe_number": null, "onset_of_direct_absorption_at_1_per_μm_eV": 1.7, "onset_above_band_gap_eV": 0.26, "onset_of_direct_absorption_at_10_per_μm_eV": 1.85, "direct_absorption_at_589_nm_per_μm": 10, "efficiency_of_an_ideal_solar_cell_0.5_μm_thick_by_direct_absorption_percent": 24.5}, "ground_state": {"method": "r²SCAN+rVV10", "program": "dft", "energy_above_hull_meV_per_atom": 68, "magnetic_order": "none"}, "notes_on_the_results": {"notes": ["Every transition is moved up by 0.59 eV, which makes the least direct gap 1.60 eV, as in HSE06. The band gap in HSE06 is 1.44 eV, and without phonons nothing is absorbed between the two.", "The transition across r²SCAN+rVV10's least direct gap, at a point near k = (0.52, 0, −0.32), is weak: its Kane energy 2|p|²/m is 0.24 eV, as a mean over polarisations. The first transition at that point whose mean Kane energy is 1 eV or more lies 1.83 eV higher.", "Some polarisation reaches 1 per μm at 1.61 eV, and at 1.76 eV all of them do, a spread of 0.15 eV. The first polarisation lies along a and the last along b, 90° apart.", "Up to 9 eV, the mean ε₂, smoothed by 0.1 eV, has peaks of 12 at 3.0 eV and 13 at 4.4 eV.", "Light of 589 nm lies above the direct gap, so the index there is the real part of a complex one, which we haven't tested and which can change fast with the wavelength. The mean index doesn't rise from 656 nm to 486, where it is 4.03 and 4.00, so it has no Abbe number.", "Sunlight (AM1.5G) offers 31.3 mA/cm² above the band gap of 1.44 eV, of which a film 500 nm thick on a mirror, with no reflection at its front, absorbs 23.5 by direct transitions. With only the radiative loss of a perfect absorber with that gap, a film's efficiency would be 24.5%.", "The remaining notes are on the crystal's structure and ground state.", "Another structure of this formula, one from Alexandria in space group Pnma, lies 58 meV per atom below the crystal.", "At its size, the gap in r²SCAN+rVV10 is typically 20 to 40% too narrow, by our tests, and can be under half the real one."]}, "run_times": {"this_property": ["HSE06 single point with band energies (10 atoms, 72 k-points, bands at 11 k-points): 32 s on 16 vCPUs (AMD EPYC).", "r²SCAN+rVV10 single point with independent-particle optics (10 atoms, 150 k-points, 75-point k-mesh for the optics, 131 bands, k·p interpolation between the k-points): 61 s on 4 vCPUs (AMD EPYC).", "r²SCAN+rVV10 single point with independent-particle optics (10 atoms, 150 k-points, 1 k-point for the optics, 25 empty bands): 37 s on 4 vCPUs (AMD EPYC).", "Together these used 15 vCPU-minutes."]}}